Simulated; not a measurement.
{"formula": "ScSe2", "space_group": "C2/m", "property": "point defect", "of": {"defect": "Sb on Se's site", "site": ["Se", "4i", 0.459, 0, 0.7884]}, "method": {"name": "r²SCAN supercell at one k-point, searched from several starting structures in PBEsol, corrected for its size, and set against HSE06's band edges", "program": "VASP 6.6.1, with our DFT code for the band edges and the permittivity, and pydefect 0.10.1 for the correction", "known_error": "Twenty-four acceptors' levels were 0.26 eV from measured ones on average, and mostly too deep; formation energies were 0.5 eV off for Schottky and Frenkel pairs, nearly all in halides, and a like calculation of neutral oxygen vacancies was 0.8 eV off."}, "caution": "Some of these results are doubtful; see the notes after them.", "structure": {"cell": {"a": 14.258, "b": 3.891, "c": 5.368, "beta": 99.61}, "sites": [["Sc", "4i", 0.1761, 0, 0.2168], ["Se", "4i", 0.1872, 0, 0.7228], ["Se", "4i", 0.459, 0, 0.7884]], "relaxed_in": "r²SCAN", "starting_structure": "a calculated one from the Alexandria database"}, "values": {"host_band_gap_eV": 0.9, "stable_charges": [3, 1, -1], "further_charges_may_be_stable": true, "transition_levels": [{"charges": "+3/+1", "above_valence_band_eV": 0.21, "below_conduction_band_eV": 0.69}, {"charges": "+1/-1", "above_valence_band_eV": 0.4, "below_conduction_band_eV": 0.5}], "formation_energy_with_fermi_level_at_valence_band_top_eV": {"+3": 1.6, "+1": 2.02, "-1": 2.82}, "formation_energy_with_fermi_level_in_mid_gap_eV": 2.37, "growth_for_these_energies": {"favours_the_defect": "most", "chemical_potentials_from_elements_at_0_K_eV": {"Sb": -0.72, "Se": 0.0}, "in_equilibrium_with": ["the phases into which the crystal would decompose, in its place", "elemental Se", "solid Sb₂Se₃ from the Materials Project"]}}, "ground_state": {"method": "r²SCAN", "program": "our DFT code", "energy_above_hull_meV_per_atom": 58, "magnetic_order": "none"}, "notes_on_the_results": {"notes": ["Charges from +3 to −1 were calculated, in a supercell of 48 atoms whose images lie 9.5 Å apart. There, at one mean-value k-point, away from Γ, VASP relaxed 18 defect structures with PBEsol, and then, with r²SCAN, the best at each charge that the defect held. A relaxation stops, often at its first step in the second functional, once it is predicted to gain under 4 meV more in the first or 8 meV in the second, and that gain is counted. One that runs out of steps may have up to 50 meV left. The size correction (after Kumagai and Oba) uses a static permittivity of 12 to 24 by axis. Of two sites it is on the one that is lowest at a charge of −1, by 1.28 eV in PBEsol. Its other charges were started only there, and on another site its levels may differ.", "Aligned by the mean electrostatic potential, HSE06's valence-band top lies 0.21 eV below r²SCAN's, and its conduction-band bottom 0.27 eV above r²SCAN's, whose gap is 0.41 eV with the supercell's settings. Unless it is said below, a deep level stays put while those edges move, so its depth changes by that edge's shift.", "The level (+3/+1) is where those two charges cross, but the charge +2 may be stable between them, since its electron might trap itself in so polar a crystal, and no distortion that would trap it was calculated. The charge of +1 may not be stable at all, since the state at a charge of +2 may lie lower. The level (+1/−1) is where those two charges cross, but the charge 0 may be stable between them, since not every starting structure settled in the search for a distortion that traps its hole. The charge of +1 may not be stable at all, since the state at a charge of 0 may lie lower.", "At a charge of −1, it has 2 Se at 2.59 Å and 2 Sc at 2.95 Å, where Se had 1 Se at 2.38 Å and 2 Sc at 2.73 Å, and lies 0.4 Å off the site. At a charge of +1, with two unpaired electrons and 41% of the atoms' spin on one Sb, it has 1 Se at 2.55 Å and 2 Sc at 3.09 Å, where Se had 1 Se at 2.38 Å and 2 Sc at 2.73 Å, and lies 0.4 Å off the site. At a charge of +3, it has 6 Se at 2.71 to 3.13 Å, where Se had 1 Se at 2.38 Å and 2 Sc at 2.73 Å (of which 2 Sc are now 3.38 to 4.41 Å away), and lies 2.0 Å off the site, and one Se atom has moved 1.2 Å towards the defect's site.", "These energies put the crystal 58 meV per atom above its competing phases of other formulas, so it is taken as level with them, which narrows the chemical potentials' range or fixes them.", "The spin isn't settled, since with no unpaired electrons the charge of +1 lies only about 0.01 eV higher than with two. Not every starting structure settled in the search for a distortion that traps a hole at a charge of −1, so a lower state at a charge of 0 may have been missed.", "These further numbers aren't settled. States at a charge of +2 and 0 aren't counted, since a carrier might trap itself more deeply. If they are counted, then by r²SCAN's own states, at +3, +2, +1, 0 and −1, the metastable (0/−1) lies 0.30 eV above the valence-band top, and the metastable (+3/+2) lies 0.36 eV above the valence-band top.", "No growth is in equilibrium with so unstable a crystal. Its own atoms' chemical potentials are on average 0.06 eV higher than those that are used, and one element's may be many times that, which would shift the formation energies, but not the levels.", "The level (+3/+1) lies inside r²SCAN's own valence band, and would leave the gap if it moved with that edge to HSE06's. Each charge's spin was chosen at a k-point that splits degenerate levels, and in PBEsol unless another came close there, so a higher one may be the true one. At a charge of +3 it has moved so far that it is really an interstitial beside a vacancy. Only the nearest neighbours are listed, so longer bonds may be left out.", "The remaining notes are on the crystal's structure and ground state.", "In r²SCAN, a gap as narrow as this crystal's is often half the real one, or less."]}, "run_times": {"this_property": ["Our DFT code, r²SCAN single point (6 atoms, 72 k-points): 6 s on 4 vCPUs (AMD EPYC).", "Our DFT code, HSE06 single point with band energies (6 atoms, 135 k-points, bands at 6 k-points): 2.0 min on 16 vCPUs (AMD EPYC).", "Our DFT code, r²SCAN single point with band energies (6 atoms, 144 k-points, bands at 4 k-points): 7 s on 4 vCPUs (AMD EPYC).", "Our DFT code, r²SCAN DFPT Γ-point phonons, permittivity and Born charges with their ground state (6 atoms, 162 k-points, further k-points of its own for the field's response): 33 s on 16 vCPUs (AMD EPYC).", "pydefect, finite-size charge corrections, 20 runs: 2 to 3 s each on 4 vCPUs (AMD EPYC), summing to 49 s.", "Its runs, timed or not, include those on the perfect crystal, and any on an element, but not those behind its hull of competing phases."]}}